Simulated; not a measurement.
{"formula": "TiW", "space_group": "P2_1/m", "property": "Bader charges", "method": {"name": "r²SCAN, with Bader's analysis of the density", "program": "our DFT code", "known_error": "In our tests on over 100 crystals, our DFT code's and VASP's mean charges of an element differed by 0.01 e in the median, and by about 0.3 e at most, in perchlorates, where our DFT code's match a calculation with all the electrons."}, "notes": ["A Bader charge is not an oxidation state: in a salt it's usually smaller, and in an alloy it also counts how the atoms share the space.", "Our own script averages the atoms' charges, and gives any maximum of the density on a bond between two like atoms of a non-metal or metalloid to those atoms.", "Electrons between the atoms, as in an electride, count as an atom's unless the density has a maximum there.", "The values leave out spin–orbit coupling."], "caution": "The crystal's structure or ground state is in some doubt; see the notes after the results.", "values": {"mean_charges_e": {"Ti": 1.03, "W": -1.03}, "mean_basin_volumes_Å3": {"Ti": 11.1, "W": 21.1}}, "structure": {"cell": {"a": 2.747, "b": 4.503, "c": 5.299, "beta": 100.42}, "sites": [["Ti", "2e", 0.1435, 0.25, 0.3751], ["W", "2e", 0.6064, 0.25, 0.8809]], "relaxed_in": "r²SCAN", "starting_structure": "a calculated one from the Alexandria database"}, "ground_state": {"method": "r²SCAN", "program": "our DFT code", "energy_above_hull_meV_per_atom": 48, "magnetic_order": "antiferromagnetic", "kind_of_order_is_decided_in_this_method": false}, "notes_on_the_results": {"notes": ["The remaining notes are on the crystal's structure and ground state.", "The magnetic order is undecided, since the lowest states are too close to rank with confidence. DFT often gives a metal weak moments that the real one lacks, so this one's may not be real."]}, "run_times": {"this_property": ["Our DFT code, r²SCAN single point with Bader charges (4 atoms, 3,420 k-points, spin-polarised): 2.1 min on 16 vCPUs (AMD EPYC)."]}}